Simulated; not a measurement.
{"formula": "CsI", "space_group": "Pm-3m", "property": "the formation energy and the cohesive energy", "method": {"name": "the RPA on formation and cohesion, starting from the crystal as relaxed in r²SCAN+rVV10", "program": "VASP 6.6.1", "as_run": ["VASP calculated the energy by the RPA, with exact exchange, on r²SCAN's orbitals, for the structure that r²SCAN+rVV10 relaxed, and moved no atom."], "by_quantity": ["formation energy: RPA"], "in_general": "Exact exchange plus correlation in the random-phase approximation (RPA), on r²SCAN's orbitals, for the relaxed crystal, its elements and most free atoms, without vibrations. It takes metals and magnets. In our tests it missed 41 measured formation enthalpies by 0.05 eV per atom on average, and r²SCAN by 0.07. Twelve light insulators' cohesive energies were 0.1 to 0.4 eV per atom below the measurements in Goldzak et al. (2022). VASP gives the exchange and correlation energies. In a second check, our DFT code repeats them for the crystal and most elements, but no free atom. Our own scripts combine and extrapolate runs with several cutoffs, k-meshes, boxes and frozen cores.", "caveats": ["The error is judged from the changes with the k-mesh and from tests against a second program. It leaves out the RPA's own error.", "The RPA's orbitals, r²SCAN's and not PBEsol's, were chosen here partly because they matched measured energies and volumes slightly better, in tests that may have included this crystal."]}, "notes": ["VASP calculated the energy by the RPA, with exact exchange, on r²SCAN's orbitals, for the structure that r²SCAN+rVV10 relaxed, and moved no atom.", "The error is judged from the changes with the k-mesh and from tests against a second program. It leaves out the RPA's own error. Between two forms of one formula the elements cancel, which usually leaves an error of 0.01 to 0.025 eV per atom. The calculations went as far as 64 k-points for CsI."], "structure": {"cell": {"a": 4.537}, "sites": [["Cs", "1a", 0, 0, 0], ["I", "1b", 0.5, 0.5, 0.5]], "relaxed_in": "r²SCAN+rVV10", "starting_structure": "a measured one from the Crystallography Open Database"}, "values": {"formation_energy_by_the_RPA_in_eV_per_atom": -1.82, "cohesive_energy_by_the_RPA_in_eV_per_atom": null}, "notes_on_the_results": {"notes": ["Formation energy by the RPA: −1.82 ± 0.03 eV per atom, from bcc Cs (space group Im-3m) and solid I₂ (space group Cmce), whose energies were found beforehand. Solid Cs and I are as r²SCAN+rVV10 relaxed them.", "r²SCAN+rVV10 itself gives a formation energy of −1.802 eV per atom.", "There is no cohesive energy by the RPA, since this set-up has no energy for a free atom of Cs. r²SCAN+rVV10 itself gives a cohesive energy of 2.92 eV per atom."], "on_the_method": {"uncertainty_of_the_calculation": {"formation energy": "0.03 eV per atom"}}}, "run_times": {"this_calculation": ["Choice of k-meshes: 2 s on 4 vCPUs (AMD EPYC).", "VASP, r²SCAN ground state, 3 runs (2 atoms): from 8 s (3×3×3 k-mesh) to 18 s (432 k-points) on 16 vCPUs (AMD EPYC), summing to 34 s.", "VASP, RPA@r²SCAN total energy with its ground state (2 atoms, 3×3×3 k-mesh, 400 eV cutoff, all bands, 267 eV response cutoff): 3.2 min on 16 vCPUs (AMD EPYC).", "VASP, EXX@r²SCAN energy with its ground state, 2 runs (2 atoms, 3×3×3 k-mesh): 18 to 23 s each on 16 vCPUs.", "VASP, RPA@r²SCAN total energy at reduced cutoffs with its ground state, 2 runs (2 atoms, 320 eV cutoff, bands to 220 eV, 150 eV response cutoff): 48 s (3×3×3 k-mesh) and 2.4 min (4×4×4 k-mesh) on 16 vCPUs.", "Together these used 2.0 vCPU-hours."]}}